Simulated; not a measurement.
{"formula": "Nb6WPt", "space_group": "I4/mmm", "property": "electric field gradients and quadrupole couplings", "method": {"name": "r²SCAN", "program": "dft", "known_error": "These runs use's own PAW data, which differ from the ground state's."}, "notes": ["The gradients are for atoms at rest. Vzz is the tensor's principal value of largest size. A coupling is the size of eQVzz/h, for the isotope's tabulated quadrupole moment Q (Stone, IAEA, INDC(NDS)-0833, 2021). A site's number counts its element's sites in the structure's order.", "Spin–orbit coupling is left out, which can move the gradients at and beside W and Pt. In our tests it moved some heavy elements' by next to nothing, and Bi's in Bi₂Se₃ by over half.", "We haven't compared a gradient at W and Pt with measurement, so the known error doesn't cover it."], "caution": "Some of these results are doubtful; see the notes after them.", "structure": {"cell": {"a": 4.61, "c": 13.058}, "sites": [["Nb", "4e", 0, 0, 0.247], ["Nb", "8g", 0, 0.5, 0.124], ["W", "2a", 0, 0, 0], ["Pt", "2b", 0, 0, 0.5]], "relaxed_in": "r²SCAN", "starting_structure": "a calculated one from the Alexandria database"}, "values": {"sites": {"Nb1": {"Vzz_1e21_V_per_m2": 6.49, "asymmetry": 0.0, "isotope": "93Nb", "quadrupole_coupling_size_MHz": 50.2, "highest_NQR_line_MHz": 8.37}, "Nb2": {"Vzz_1e21_V_per_m2": 1.0, "asymmetry": 0.01, "isotope": "93Nb", "quadrupole_coupling_size_MHz": 7.72, "highest_NQR_line_MHz": 1.29}, "W": {"Vzz_1e21_V_per_m2": -38.9, "asymmetry": 0.0}, "Pt": {"Vzz_1e21_V_per_m2": -4.53, "asymmetry": 0.0, "Vzz_axis": "along c"}}}, "ground_state": {"method": "r²SCAN", "program": "dft", "energy_above_hull_meV_per_atom": 92, "magnetic_order": "none"}, "notes_on_the_results": {"notes": ["By Löwdin's projections in the DFT code, Pt's d orbitals hold 8.76 electrons, and dxy + dx²−y² − (dxz + dyz)/2 − dz² is −0.01, with z along the axis of Vzz. These counts move charge from anions to cations, so they compare only between sites with like neighbours, and to about 0.03 electron. A positive imbalance makes Vzz more positive, but uneven p orbitals, which aren't counted, often outweigh it.", "The gradient at Pt is what is left of large parts that cancel.", "At Nb1, Nb2 and W, a coarser mesh of k-points may change the gradient by up to a quarter, or by 0.04 × 10²¹ V/m² where it is small."]}, "run_times": {"this_property": ["r²SCAN single point with electric field gradients (8 atoms, 3,087 k-points): 2.0 min on 4 vCPUs (Intel Xeon).", "r²SCAN single point with electric field gradients on a coarser k-mesh as a check (8 atoms, 1,600 k-points): 69 s on 4 vCPUs (Intel Xeon).", "r²SCAN single point (8 atoms, 800 k-points): 23 s on 4 vCPUs (Intel Xeon).", "Together these used 14 vCPU-minutes."]}}